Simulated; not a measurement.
{"material": "amorphous Zr₀.₇Al₀.₃O₁.₁₃N₀.₄₈ on 4H-SiC", "family": "amorphous insulators on GaN and silicon carbide", "design": {"channel": "4H-SiC", "host": "Zr", "guest": "Al", "share": 0.3, "nitrogen": 0.3}, "what": "one cell of amorphous Zr₀.₇Al₀.₃O₁.₁₃N₀.₄₈", "formula": "Al12Zr29N20O46", "method": "Quenched from the melt with the learned potential PET-MAD, which also gave the vibrations, and relaxed with its cell in r²SCAN (our DFT code). The gap with vibrations is from one snapshot, so its difference from the gap at rest is noisy. A gap is at Γ. It passes over one filled level for every 20 anions, and up to as many empty ones that are spread over fewer than ten atoms. The optical permittivity is from r²SCAN in VASP.", "check_against_measurements": {"summary": "Barriers for holes were compared with 18 photoemission values from three groups, mostly of simple oxides on GaN. A change of insulator within one group's values was 0.63 eV off, against 1.03 eV for predicting no change, but among the metal oxides alone it was hardly better than predicting no change. Barriers for electrons failed the same check (1.6 eV off, no better than no change), and oxynitrides, the interface's own dipole and the other properties are unchecked.", "properties": {"barrier for holes": {"bar": "missed, with an error in a change of 0.63 eV, where 0.5 was allowed and predicting no change gives 1.03", "least_change_taken_as_resolved": "0.65 eV"}}, "failed": {"barrier for electrons": "an error in a change of 1.63 eV, against a bar of 0.50 and 1.60 for predicting no change"}}, "known_limit": "Against 12 measured cases on GaN and SiC, ten of this method's conduction edges were within about 0.8 eV, as often high as low. MgO's was about 3 eV too low, and that of an oxide of Al and Ti 1.5 eV too high. So a change in the barrier for electrons between insulators was no better than predicting none.", "caveats": ["By our own rule, a cell is partly crystallised if its cations' strongest Bragg peak is over half a perfect crystal's. Glassy ones have 0.15 to 0.4 of it, and some lie between.", "The hybrid's gaps of these glasses can miss those of real films by about 2 eV either way. Silica's is 9.9 eV against a measured 8.9 (Afanas'ev and Stesmans, 2000), and MgO's barriers on GaN are 2.3 eV for holes and 0.1 for electrons, against a measured 1.2 and 2.8 (Supardan and colleagues, 2019)."], "quench_ps": 13.8, "partly_crystallised": false, "density_g_cm3": 4.864, "optical_permittivity_zz": 5.074, "gap_ev": {"r2scan": 3.299, "hse06": 4.131, "dielectric_dependent_pbe0": 4.458, "dielectric_dependent_pbe0_with_vibrations": 4.192}, "cations": {"Al": {"anions_around": 4.167, "median_bond_angstrom": 1.811}, "Zr": {"anions_around": 6.31, "median_bond_angstrom": 2.159}}, "largest_force_left_ev_angstrom": 0.032, "structure_from_learned_potential": {"lattice_angstrom": [[11.088, 0.0, 0.0], [0.0, 11.088, 0.0], [0.0, 0.0, 11.088]], "sites_fractional": [["O", 0.4769, 0.6931, 0.2256], ["O", 0.5408, 0.4893, 0.3788], ["N", 0.4592, 0.788, 0.5563], ["O", 0.182, 0.9654, 0.2859], ["N", 0.7567, 0.1094, 0.3911], ["N", 0.4822, 0.2062, 0.2433], ["Zr", 0.8202, 0.0824, 0.8181], ["Zr", 0.0543, 0.3295, 0.5404], ["Zr", 0.823, 0.9427, 0.0873], ["O", 0.813, 0.9079, 0.8875], ["Zr", 0.8868, 0.4293, 0.8192], ["O", 0.6419, 0.93, 0.5601], ["N", 0.9425, 0.048, 0.2156], ["Zr", 0.5526, 0.1907, 0.8694], ["Zr", 0.082, 0.1974, 0.8388], ["O", 0.5027, 0.35, 0.768], ["Al", 0.1505, 0.0271, 0.644], ["Zr", 0.3302, 0.2138, 0.5716], ["O", 0.6739, 0.3587, 0.5659], ["O", 0.4689, 0.8517, 0.9632], ["Al", 0.4219, 0.4532, 0.8631], ["Al", 0.4549, 0.7609, 0.3887], ["Zr", 0.695, 0.9364, 0.3642], ["O", 0.7005, 0.1197, 0.966], ["N", 0.5517, 0.3253, 0.012], ["N", 0.6513, 0.724, 0.3866], ["Zr", 0.3636, 0.0765, 0.3129], ["O", 0.9413, 0.7853, 0.018], ["O", 0.7425, 0.5148, 0.9164], ["N", 0.9581, 0.6006, 0.8344], ["Al", 0.2337, 0.8655, 0.1706], ["O", 0.2233, 0.1588, 0.949], ["O", 0.3183, 0.6701, 0.4324], ["O", 0.4087, 0.377, 0.5427], ["Zr", 0.0911, 0.0919, 0.1098], ["N", 0.9747, 0.0577, 0.965], ["Al", 0.6152, 0.4831, 0.013], ["N", 0.9976, 0.2643, 0.3854], ["O", 0.821, 0.0582, 0.6303], ["Al", 0.8753, 0.1882, 0.2971], ["N", 0.1683, 0.9148, 0.0271], ["O", 0.2915, 0.0169, 0.5621], ["O", 0.1614, 0.4463, 0.453], ["Zr", 0.856, 0.6859, 0.3561], ["Zr", 0.5381, 0.8584, 0.134], ["Al", 0.5358, 0.4195, 0.6239], ["Al", 0.9188, 0.9383, 0.602], ["N", 0.1529, 0.2041, 0.6599], ["O", 0.6731, 0.1707, 0.7399], ["O", 0.8966, 0.2466, 0.8366], ["Zr", 0.6803, 0.1587, 0.5502], ["O", 0.0704, 0.3826, 0.8525], ["Zr", 0.0392, 0.9033, 0.8865], ["Zr", 0.4318, 0.354, 0.3499], ["O", 0.4444, 0.1137, 0.0015], ["O", 0.3767, 0.7515, 0.7746], ["O", 0.8271, 0.847, 0.2523], ["O", 0.0037, 0.0328, 0.7431], ["N", 0.7851, 0.2901, 0.1977], ["O", 0.6597, 0.519, 0.1633], ["O", 0.0567, 0.9675, 0.5248], ["O", 0.8839, 0.5849, 0.1833], ["Zr", 0.1586, 0.5407, 0.839], ["Al", 0.4997, 0.7235, 0.8703], ["O", 0.2428, 0.7089, 0.2001], ["O", 0.2525, 0.1653, 0.1858], ["O", 0.3212, 0.5069, 0.7521], ["O", 0.3061, 0.4099, 0.9651], ["Zr", 0.4611, 0.9684, 0.6144], ["O", 0.6929, 0.7729, 0.0481], ["Al", 0.7979, 0.4505, 0.2209], ["Zr", 0.3623, 0.2686, 0.0762], ["N", 0.4972, 0.1305, 0.5223], ["O", 0.8613, 0.8578, 0.4687], ["Zr", 0.6426, 0.192, 0.1386], ["O", 0.3718, 0.9445, 0.1488], ["N", 0.4848, 0.5786, 0.9587], ["O", 0.9983, 0.6312, 0.4681], ["O", 0.6436, 0.74, 0.7903], ["Zr", 0.0433, 0.661, 0.1201], ["O", 0.5302, 0.5766, 0.6365], ["N", 0.6597, 0.9932, 0.1717], ["Zr", 0.6355, 0.7376, 0.5874], ["N", 0.9186, 0.4305, 0.6327], ["Zr", 0.7903, 0.7165, 0.9063], ["O", 0.489, 0.9144, 0.3397], ["O", 0.0615, 0.2726, 0.1262], ["O", 0.8001, 0.4973, 0.3754], ["O", 0.1087, 0.5126, 0.2265], ["O", 0.2023, 0.9563, 0.7881], ["Zr", 0.1557, 0.6166, 0.3697], ["Zr", 0.3294, 0.5698, 0.0951], ["Zr", 0.3276, 0.9834, 0.9311], ["Al", 0.7892, 0.4658, 0.5308], ["O", 0.9323, 0.8147, 0.7059], ["Al", 0.5964, 0.5991, 0.2864], ["N", 0.3313, 0.4166, 0.208], ["Zr", 0.1464, 0.3286, 0.2733], ["O", 0.1538, 0.6423, 0.6702], ["N", 0.1817, 0.6227, 0.9941], ["O", 0.7839, 0.6204, 0.5815], ["Zr", 0.3488, 0.6512, 0.6308], ["Zr", 0.9696, 0.6471, 0.65], ["O", 0.4431, 0.0502, 0.7799], ["Zr", 0.0048, 0.9256, 0.3446], ["N", 0.2789, 0.2283, 0.4024], ["N", 0.0367, 0.7539, 0.285]]}, "structure_after_r2scan": {"lattice_angstrom": [[11.303, -0.018, 0.233], [-0.018, 10.857, -0.186], [0.233, -0.186, 11.095]], "sites_fractional": [["O", 0.4971, 0.7255, 0.2462], ["O", 0.5237, 0.5104, 0.3798], ["N", 0.4635, 0.7753, 0.5545], ["O", 0.1721, 0.9688, 0.2762], ["N", 0.7701, 0.1024, 0.4064], ["N", 0.4736, 0.2046, 0.2477], ["Zr", 0.8268, 0.0845, 0.8281], ["Zr", 0.0655, 0.3246, 0.5309], ["Zr", 0.8267, 0.9423, 0.0872], ["O", 0.8264, 0.8986, 0.874], ["Zr", 0.884, 0.4277, 0.8152], ["O", 0.6394, 0.9342, 0.558], ["N", 0.9413, 0.0483, 0.2099], ["Zr", 0.5558, 0.1818, 0.8672], ["Zr", 0.0851, 0.2043, 0.8472], ["O", 0.4924, 0.3375, 0.765], ["Al", 0.1528, 0.0364, 0.6374], ["Zr", 0.336, 0.2292, 0.5847], ["O", 0.6785, 0.3587, 0.5674], ["O", 0.4606, 0.8483, 0.96], ["Al", 0.4147, 0.447, 0.8623], ["Al", 0.4268, 0.7754, 0.3925], ["Zr", 0.6987, 0.9326, 0.3663], ["O", 0.6943, 0.098, 0.9682], ["N", 0.5518, 0.3161, 0.0127], ["N", 0.6781, 0.7233, 0.3958], ["Zr", 0.3454, 0.0775, 0.3243], ["O", 0.9368, 0.7886, 0.019], ["O", 0.7366, 0.512, 0.9143], ["N", 0.9515, 0.6065, 0.8293], ["Al", 0.2377, 0.8643, 0.1628], ["O", 0.2244, 0.1504, 0.9457], ["O", 0.3002, 0.685, 0.4391], ["O", 0.4057, 0.4002, 0.5479], ["Zr", 0.0944, 0.0863, 0.1064], ["N", 0.9751, 0.0499, 0.967], ["Al", 0.6088, 0.4811, 0.0145], ["N", 0.0017, 0.2575, 0.3789], ["O", 0.8161, 0.04, 0.6483], ["Al", 0.8728, 0.1861, 0.2987], ["N", 0.1766, 0.9097, 0.0185], ["O", 0.293, 0.0294, 0.5483], ["O", 0.1548, 0.452, 0.4337], ["Zr", 0.8604, 0.6826, 0.3584], ["Zr", 0.5355, 0.8655, 0.1234], ["Al", 0.5394, 0.4124, 0.6256], ["Al", 0.93, 0.9407, 0.6019], ["N", 0.1596, 0.2137, 0.6668], ["O", 0.6962, 0.1986, 0.7556], ["O", 0.9031, 0.2502, 0.8602], ["Zr", 0.6877, 0.1519, 0.5669], ["O", 0.0663, 0.3912, 0.8521], ["Zr", 0.0403, 0.8978, 0.8757], ["Zr", 0.4229, 0.3633, 0.3511], ["O", 0.4409, 0.1011, 0.9966], ["O", 0.3699, 0.7386, 0.7741], ["O", 0.8305, 0.848, 0.2528], ["O", 0.0097, 0.0453, 0.7434], ["N", 0.7762, 0.2799, 0.2042], ["O", 0.6551, 0.5187, 0.1667], ["O", 0.0583, 0.9869, 0.517], ["O", 0.8814, 0.5717, 0.1809], ["Zr", 0.1536, 0.5471, 0.8306], ["Al", 0.4922, 0.7156, 0.8648], ["O", 0.2667, 0.7122, 0.2032], ["O", 0.245, 0.1691, 0.1913], ["O", 0.3162, 0.4984, 0.7574], ["O", 0.3071, 0.3953, 0.9687], ["Zr", 0.4585, 0.9701, 0.5943], ["O", 0.6923, 0.778, 0.0465], ["Al", 0.7871, 0.4448, 0.2234], ["Zr", 0.3636, 0.2583, 0.0778], ["N", 0.5064, 0.152, 0.5467], ["O", 0.8735, 0.8559, 0.4715], ["Zr", 0.6343, 0.1875, 0.1424], ["O", 0.3753, 0.9423, 0.1711], ["N", 0.4789, 0.5735, 0.9601], ["O", 0.0001, 0.6307, 0.4606], ["O", 0.6386, 0.7404, 0.7928], ["Zr", 0.0259, 0.6575, 0.1094], ["O", 0.5368, 0.5725, 0.6486], ["N", 0.6573, 0.9923, 0.1848], ["Zr", 0.6356, 0.731, 0.5853], ["N", 0.9243, 0.4201, 0.627], ["Zr", 0.7811, 0.7153, 0.8988], ["O", 0.4623, 0.9367, 0.384], ["O", 0.065, 0.2723, 0.1149], ["O", 0.8003, 0.492, 0.3782], ["O", 0.121, 0.517, 0.2053], ["O", 0.2026, 0.9525, 0.7715], ["Zr", 0.1553, 0.6239, 0.356], ["Zr", 0.3078, 0.5597, 0.0903], ["Zr", 0.3238, 0.9745, 0.9088], ["Al", 0.7967, 0.4616, 0.5335], ["O", 0.972, 0.821, 0.6959], ["Al", 0.5991, 0.6131, 0.2929], ["N", 0.3287, 0.4154, 0.2089], ["Zr", 0.1443, 0.3319, 0.2634], ["O", 0.1567, 0.6287, 0.6599], ["N", 0.1727, 0.625, 0.9904], ["O", 0.7914, 0.6192, 0.5919], ["Zr", 0.3541, 0.6345, 0.6238], ["Zr", 0.9771, 0.6451, 0.6433], ["O", 0.4481, 0.0428, 0.7697], ["Zr", 0.9998, 0.9315, 0.3406], ["N", 0.2776, 0.2416, 0.4155], ["N", 0.0382, 0.7534, 0.2722]]}, "run_times": ["r²SCAN and HSE06 on the channel's crystal in our DFT code (8 atoms): 8 s on 16 vCPUs (Intel Xeon).", "melt, quench and vibrations of the glass with PET-MAD, 6 runs (107 atoms): 2,215 to 2,311 s each on 4 vCPUs (AMD EPYC).", "r²SCAN relaxation of the glass in our DFT code, 6 runs (107 atoms): 127 to 222 s each on 16 vCPUs (AMD EPYC, Intel Xeon).", "levels of the glass in our DFT code, once with HSE06 and twice with dielectric-dependent PBE0, 6 runs (107 atoms): 188 to 457 s each on 16 vCPUs (AMD EPYC, Intel Xeon).", "melt and quench of the insulator on the channel with PET-MAD, 10 runs (283 atoms): 1,359 to 3,996 s each on 16 vCPUs (AMD EPYC).", "r²SCAN relaxation of the stack in our DFT code, 10 runs (379 atoms): 207 to 467 s each on 16 vCPUs (AMD EPYC, Intel Xeon)."]}